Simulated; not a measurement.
{"formula": "NiGeO3", "space_group": "R-3", "property": "band gap", "method": {"name": "HSE06, without phonons or spin–orbit coupling", "program": "dft", "known_error": "In our tests on 44 magnetic insulators of 3d metals, HSE06 missed the measured gap, mostly an edge of absorption, by 0.7 eV on average, and was usually too wide."}, "notes": ["Whether the gap is direct is judged in the zone of the magnetic cell, which is twice as large as the crystal's primitive cell and folds its bands.", "Excitations within a partly filled d shell can absorb light far below this gap.", "The remaining notes are on the crystal's structure and ground state.", "r²SCAN+U can choose the wrong magnetic order, or give one to a crystal that really has none."], "structure": {"cell": {"a": 4.929, "c": 13.74}, "sites": [["Ni", "6c", 0, 0, 0.1448], ["Ge", "6c", 0, 0, 0.3468], ["O", "18f", 0.0185, 0.3735, 0.9231]], "relaxed_in": "r²SCAN+U (U = 2.4 eV on Ni)", "starting_structure": "a calculated one from the Alexandria database"}, "values": {"band_gap_eV": 4.79, "gap_type": "indirect", "least_direct_gap_eV": 4.87, "sizes_of_the_largest_moments_within_atomic_spheres_μB": {"Ni": 1.71}}, "ground_state": {"method": "r²SCAN+U", "program": "dft", "energy_above_hull_meV_per_atom": 25, "band_gap_eV": 3.7, "magnetic_order": "antiferromagnetic"}, "run_times": {"this_property": ["HSE06 single point with band energies (20 atoms, 32 k-points, bands at 3 k-points, spin-polarised): 1.7 min on 16 vCPUs (Intel Xeon)."]}}